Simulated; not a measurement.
{"formula": "TaO2Cl", "space_group": "Cmcm", "property": "one free layer's structure and bands, and the energy to peel it off the crystal", "method": {"name": "r²SCAN+rVV10, with HSE06 for the gap that is marked so", "program": "dft", "known_error": "In our tests its exfoliation energies lay within the wide scatter of measurements for three crystals and 35% under the one measurement for a fourth, the gaps of 11 monolayers were on average a fifth narrower than tunnelling spectra give on a substrate (which itself narrows them), and the ionisation energies of three dichalcogenides were within 0.15 eV of the usual values on a substrate, so that with the narrow gaps their affinities came out 0.4 to 0.6 eV too large, while wide-gap BN's ionisation energy was 1.5 eV too small. Those tests were all without HSE06."}, "notes": ["The layer's other figures leave out spin–orbit coupling.", "The shortest contact between the crystal's layers is Cl–Cl.", "The layer was relaxed with about 14 Å of vacuum between its images, keeping its symmetry, and wasn't tested for distortions or unstable vibrations. Its cell is converged to about 0.3% by its stress, with any steps made between relaxations in fixed cells.", "The space group and the ground state are the bulk crystal's, as are the sizes of the errors in the later notes, though their warnings about the method hold for the layer too.", "The remaining notes are on the crystal's structure and ground state.", "The gap in r²SCAN+rVV10 is typically 20 to 30% too narrow, by our tests."], "caution": "Some of these results are doubtful; see the notes after them.", "values": {"exfoliation_energy_meV_per_Å2": 15.7, "exfoliation_energy_meV_per_atom": 27, "layer_band_gap_eV": 2.89, "layer_gap_is_direct": true, "layer_valence_top_at": "Γ", "layer_conduction_bottom_at": "Γ", "layer_band_gap_hse06_eV": 3.81, "layer_band_gap_with_spin_orbit_eV": 2.88, "layer_ionisation_energy_eV": 8.48, "layer_electron_affinity_eV": 5.59, "layer_magnetic_order": "none", "layer_thickness_between_outermost_nuclei_Å": 6.64, "layer_strain_when_freed_percent": {"least": -0.2, "greatest": 0.0}, "layer_spacing_in_the_crystal_Å": 9.06, "shortest_contact_between_layers_Å": 3.59}, "structure": {"free_layer": {"layer_group_in_its_standard_setting": "pmma", "cell": {"a": 3.651, "b": 3.806, "gamma": 90.0}, "columns": ["element", "x", "y", "height_Å"], "atoms": [["Ta", 0.75, 0.0, -1.438], ["Ta", 0.25, 0.0, 1.438], ["O", 0.75, 0.5, -1.642], ["O", 0.25, 0.0, -0.623], ["O", 0.75, 0.0, 0.623], ["O", 0.25, 0.5, 1.642], ["Cl", 0.25, 0.0, -3.32], ["Cl", 0.75, 0.0, 3.32]], "relaxed_in": "r²SCAN+rVV10"}, "bulk_crystal": {"cell": {"a": 3.805, "b": 18.129, "c": 3.657}, "sites": [["Ta", "4c", 0, 0.0792, 0.25], ["O", "4c", 0, 0.5908, 0.25], ["O", "4c", 0, 0.9657, 0.25], ["Cl", "4c", 0, 0.8173, 0.25]], "relaxed_in": "r²SCAN+rVV10", "starting_structure": "a calculated one from the Open Quantum Materials Database"}}, "ground_state": {"method": "r²SCAN+rVV10", "program": "dft", "energy_above_hull_meV_per_atom": 9, "magnetic_order": "none"}, "notes_on_the_results": {"notes": ["Where the edges lie is less sure than the gap, since other valleys may come close.", "In HSE06, by the DFT code, at the same positions and without spin–orbit coupling, the layer's gap is 3.81 eV, direct or nearly so. The crystal's gap in HSE06 is 3.60 eV.", "In the DFT code's r²SCAN+rVV10, the layer's gap is 2.88 eV with spin–orbit coupling and 2.89 eV without."]}, "run_times": {"this_property": ["r²SCAN+rVV10 single point, 6 runs (8 atoms): from 6 s (30 k-points, cell with vacuum) to 17 s (42 k-points, cell with vacuum) on 4 vCPUs (Intel Xeon), summing to 77 s.", "r²SCAN+rVV10 relaxation in a fixed cell, 4 runs (8 atoms, 42 k-points, cell with vacuum): from 12 s (6 steps) to 22 s (4 steps) on 4 vCPUs (Intel Xeon), summing to 76 s.", "r²SCAN+rVV10 single point with band energies, 2 runs (8 atoms, bands at 65 k-points, cell with vacuum): 7 s (42 k-points) and 10 s (36 k-points) on 16 vCPUs.", "r²SCAN+rVV10 single point with band energies, 2 runs (8 atoms, bands at 24 k-points, cell with vacuum): 8 s (36 k-points) and 10 s (42 k-points) on 4 vCPUs (Intel Xeon).", "HSE06 single point with band energies, 2 runs (8 atoms): 13 s (100 k-points, bands at 4 k-points) and 19 s (42 k-points, bands at 5 k-points) on 16 vCPUs (Intel Xeon).", "r²SCAN+rVV10+SOC single point with band energies (8 atoms, 30 k-points, bands at 13 k-points, cell with vacuum): 11 s on 16 vCPUs (Intel Xeon).", "Together these used 27 vCPU-minutes."]}}